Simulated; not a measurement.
{"formula": "ZnS", "space_group": "F-43m", "property": "the electronic and static permittivities, Born charges and optical vibrations at Γ", "method": {"name": "the dielectric response, starting from the crystal as relaxed in PBE+D3", "program": "our DFT code", "run_in": "PBE+D3", "as_run": ["Our DFT code calculated the response to a field and the vibrations at Γ by perturbation theory in PBE+D3, for the relaxed crystal. The k-mesh may be coarse for the vibrations. It wasn't refined further, since a small error in their forces would change the static permittivity by under 4%."], "by_quantity": ["birefringence: PBE+D3, of the electrons alone, at long wavelengths; in size", "refractive index: PBE+D3, of the electrons alone, at long wavelengths"], "in_general": "Perturbation theory gives the electronic permittivity and, except in most magnets, the Born charges. Where it can't take the ground state's functional, another stands in. Harmonic vibrations give the ions' part. Against measurements, r²SCAN's electronic permittivity was typically 5% off (HSE06's 2%), at worst 31% high or 66% low, and the top frequency 3%. Across 120 crystals, r²SCAN's static permittivity was typically 4% off below 20, and 21% above. Our DFT code gives the electrons' response and force constants. A repeat uses VASP. Our own scripts take slopes where runs give only forces or Berry phases, impose symmetry and sum rules, find the modes, and apply Gonze and Lee's formulas."}, "caution": "Some of these results are doubtful; see the notes after them.", "structure": {"cell": {"a": 5.376}, "sites": [["Zn", "4a", 0, 0, 0], ["S", "4c", 0.25, 0.25, 0.25]], "relaxed_in": "PBE+D3", "starting_structure": "a measured one from the Crystallography Open Database"}, "values": {"electronic_permittivity": 5.93, "static_permittivity": 8.9, "refractive_index": 2.434, "birefringence": 0, "lowest_optical_vibration_at_Γ_in_cm⁻¹": 278, "highest_vibration_at_Γ_without_the_longitudinal_shift_in_cm⁻¹": 278, "highest_vibration_at_Γ_with_the_longitudinal_shift_in_cm⁻¹": 340}, "notes_on_the_results": {"notes": ["Our DFT code calculated the response to a field and the vibrations at Γ by perturbation theory in PBE+D3, for the relaxed crystal. The k-mesh may be coarse for the vibrations. It wasn't refined further, since a small error in their forces would change the static permittivity by under 4%.", "Electronic permittivity ε∞, with the ions held: 5.93. Well below the gap and above the vibrations, the mean gives a refractive index of 2.434.", "Born charges in e, as means over directions: Zn +1.97, S −1.97.", "Static permittivity, with the ions free and the cell held: 8.90. The ions' part comes from the vibration at 278 cm⁻¹, whose kinetic energy is 67% S and 33% Zn.", "Optical vibrations at Γ, without the longitudinal shift, in cm⁻¹: 278* (×3). Those marked * are infrared-active. With the field that a long polar wave brings, the highest frequency in any direction is 340 cm⁻¹."]}, "run_times": {"this_calculation": ["Our DFT code, PBE+D3 DFPT Γ-point phonons, permittivity and Born charges with their ground state (2 atoms, 7×7×7 k-mesh, 8×8×8 k-mesh for the field's response in a reduced basis): 24 s on 4 vCPUs (Intel Xeon)."]}}